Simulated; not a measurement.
{"formula": "InSb2Te4", "space_group": "Cmcm", "property": "electric field gradients and quadrupole couplings", "method": {"name": "r²SCAN+rVV10", "program": "dft", "known_error": "In our tests on 74 crystals, 83 quadrupole couplings of various elements lay typically 10% from the measured ones, and within 25% four times in five, though small ones can be far off."}, "notes": ["The gradients are for atoms at rest. Vzz is the tensor's principal value of largest size. A coupling is the size of eQVzz/h, for the isotope's tabulated quadrupole moment Q (Stone, IAEA, INDC(NDS)-0833, 2021). A site's number counts its element's sites in the structure's order.", "Spin–orbit coupling is left out, which can move the gradients at and beside In, Sb and Te. In our tests it moved some heavy elements' by next to nothing, and Bi's in Bi₂Se₃ by over half."], "caution": "Some of these results are doubtful; see the notes after them.", "structure": {"cell": {"a": 4.233, "b": 14.183, "c": 14.919}, "sites": [["In", "4c", 0, 0.0981, 0.25], ["Sb", "8f", 0, 0.3604, 0.062], ["Te", "4a", 0, 0, 0], ["Te", "4c", 0, 0.4534, 0.25], ["Te", "8f", 0, 0.2782, 0.625]], "relaxed_in": "r²SCAN+rVV10", "starting_structure": "a calculated one from the Alexandria database"}, "values": {"sites": {"In": {"Vzz_1e21_V_per_m2": 13.1, "asymmetry": 0.11, "isotope": "115In", "quadrupole_coupling_size_MHz": 244, "highest_NQR_line_MHz": 40.6}, "Sb": {"Vzz_1e21_V_per_m2": 4.7, "asymmetry": 0.12, "Vzz_axis": "at 14° to its shortest bond (to Te)", "isotope": "121Sb", "quadrupole_coupling_size_MHz": 61.7, "highest_NQR_line_MHz": 18.5}, "Te1": {"Vzz_1e21_V_per_m2": -52.2, "asymmetry": 0.1}, "Te2": {"Vzz_1e21_V_per_m2": -10.3, "asymmetry": 0.56}, "Te3": {"Vzz_1e21_V_per_m2": -15.3, "asymmetry": 0.21}}}, "ground_state": {"method": "r²SCAN+rVV10", "program": "dft", "energy_above_hull_meV_per_atom": 103, "magnetic_order": "none"}, "notes_on_the_results": {"notes": ["At Sb, a coarser mesh of k-points changes the gradient by 6%.", "Among the atoms of Sb, Vzz lies along 2 different directions.", "By Löwdin's projections, Sb's p orbital along the axis of Vzz holds 0.90 electrons, and the two across it 0.94 each on average. These counts move charge from anions to cations, so they compare only between sites with like neighbours, and to about 0.03 electron. In our tests an imbalance of under 0.2 electron followed the gradient poorly.", "At In, Te1, Te2 and Te3, a coarser mesh of k-points may change the gradient by up to a quarter, or by 0.04 × 10²¹ V/m² where it is small.", "The remaining notes are on the crystal's structure and ground state.", "Another structure of this formula, one from Alexandria in space group R-3m, lies 67 meV per atom below the crystal."]}, "run_times": {"this_property": ["r²SCAN+rVV10 single point with electric field gradients, 2 runs (14 atoms): 19 s (192 k-points) and 37 s (450 k-points) on 16 vCPUs (AMD EPYC).", "r²SCAN+rVV10 single point (14 atoms, 192 k-points): 39 s on 16 vCPUs (AMD EPYC).", "Together these used 25 vCPU-minutes."]}}